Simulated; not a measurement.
{"formula": "Cd4Al6PoO12", "space_group": "I-43m", "property": "relaxed structure and formation energy", "method": {"name": "r²SCAN", "program": "our DFT code", "known_error": "On oxides and halides in our tests, it missed measured formation enthalpies by 0.07 eV per atom and volumes by 1% on average."}, "notes": ["A learned potential took the relaxation's first steps, and DFT finished it. No distortion of lower symmetry was looked for, except any that an order of spins or orbitals brings, so the crystal may be unstable against one.", "The values with spin–orbit coupling rest on a further run, with no atom moved. All the others leave it out. In our tests on six compounds, our DFT code and VASP differed by 0.01 eV per atom on average in the coupling's effect on the formation energy.", "The hull is built from a list of measured and predicted phases of these elements, in the same method. Most of those were relaxed by a learned potential and then loosely by DFT, which in a few left the potential's cell as it was.", "Without spin–orbit coupling, which lowers free atoms of Tl, Pb, Bi and Po, the cohesive energy is too high.", "The density takes Po's mass number as 209.", "Our list of phases has no other structure of this formula, so none was compared.", "Nearly all the compounds of Po from which the hull is built are copies of like elements' compounds, so a missing competing phase is likelier than usual.", "Polonium has no stable isotope, so this crystal is radioactive.", "Without spin–orbit coupling, the gap in r²SCAN of a compound of Pb, Bi or Po can be far wider than the real one, as it is in PbTe and Bi₂Te₃.", "With spin–orbit coupling a gap in r²SCAN is usually too narrow, so it needn't be nearer the real one than the gap without."], "values": {"formation_energy_eV_per_atom": -2.53, "energy_above_hull_meV_per_atom": 0, "cohesive_energy_eV_per_atom": 5.23, "band_gap_eV": 2.67, "gap_is_direct": false, "least_direct_gap_eV": 2.68, "density_g_per_cm3": 4.59, "volume_Å3_per_atom": 15.91, "magnetic_order": "none", "formation_energy_with_spin_orbit_eV_per_atom": -2.519, "band_gap_with_spin_orbit_eV": 2.28, "least_direct_gap_with_spin_orbit_eV": 2.28, "dimensions_of_bonding": 3, "is_polar": false, "nearest_neighbours_Å": {"Al–O": 1.76, "Cd–O": 2.21, "Cd–Po": 2.87}, "neighbours": {"Cd": "3 O at 2.21 Å and 1 Po at 2.87 Å [CdO₃, with angles of 107°]", "Al": "4 O at 1.76 Å [AlO₄ tetrahedron, angles 107 to 114°]", "Po": "4 Cd at 2.87 Å [tetrahedron]", "O": "2 Al at 1.76 Å (130° apart) and 1 Cd at 2.21 Å"}, "shortest_distances_of_other_pairs_Å": {"Al–Al": 3.19, "Cd–Al": 3.35}, "lowest_mixture_of_other_formulas": [{"formula": "Al2O3", "space_group": "R-3c", "share_of_atoms": 0.652, "formation_energy_eV_per_atom": -3.308, "structure_is_from": "the Materials Project"}, {"formula": "CdO", "space_group": "Fm-3m", "share_of_atoms": 0.261, "formation_energy_eV_per_atom": -1.257, "structure_is_from": "the Materials Project"}, {"formula": "CdPo", "space_group": "F-43m", "share_of_atoms": 0.087, "formation_energy_eV_per_atom": -0.369}], "energy_above_that_mixture_meV_per_atom": -13}, "structure": {"cell": {"a": 9.012}, "sites": [["Cd", "8c", 0.184, 0.184, 0.184], ["Al", "12d", 0.25, 0.5, 0], ["Po", "2a", 0, 0, 0], ["O", "24g", 0.1444, 0.1444, 0.423]], "relaxed_in": "r²SCAN", "before_relaxation": {"source": "a guess, made by putting other elements into another crystal's structure, with its cell estimated from like compounds, by learned potentials and a fit to DFT's volumes", "space_group": "I-43m", "cell": {"a": 8.998}, "sites": [["Cd", "8c", 0.1826, 0.1826, 0.1826], ["Al", "12d", 0.25, 0.5, 0], ["Po", "2a", 0, 0, 0], ["O", "24g", 0.1444, 0.1444, 0.4224]]}}, "notes_on_the_results": {"notes": ["Through its 3 O, Cd shares corners with 6 Al. Through its 4 O, Al shares corners with 4 Cd and 4 Al (Al–O–Al 130°). That count leaves out Po.", "The formation energy is relative to hcp Cd, fcc Al, simple cubic Po and O₂ molecules.", "The relaxed crystal is itself among the listed phases, one built by analogy with a form of Cd₄Al₆O₁₂Te.", "No moments survive from a start with parallel spins.", "The band gap is indirect, from a point near k = (0.5, 0.5, 0.22) to Γ. The least direct gap lies at Γ. Here k is in the reciprocal axes of the conventional cell."]}, "run_times": {"relaxation_and_ground_state": ["The learned potential PET-MAD, first guess at the structure, which DFT may not use (23 atoms): 18 s on 4 vCPUs (AMD EPYC).", "Our DFT code, r²SCAN single point, 3 runs (23 atoms): from 11 s (3×3×3 k-mesh) to 27 s (3×3×3 k-mesh, spin-polarised) on 4 vCPUs, summing to 57 s.", "Our DFT code, r²SCAN relaxation (23 atoms, 3×3×3 k-mesh, 6 steps): 42 s on 4 vCPUs (AMD EPYC).", "Our DFT code, r²SCAN single point with band energies, 2 runs (23 atoms, 3×3×3 k-mesh): 24 s (bands at 10 k-points) and 38 s (bands at 20 k-points) on 4 vCPUs (Intel Xeon).", "Our DFT code, r²SCAN+SOC single point with band energies, 2 runs (23 atoms, 3×3×3 k-mesh): 56 s (bands at 8 k-points) and 3.6 min (with a search for the band edges over many further k-points) on 16 vCPUs (Intel Xeon).", "Together these used 85 vCPU-minutes."]}}